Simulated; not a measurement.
{"step": "SiCl3CH3* → CH3* + SiCl3*", "face": "IrSi(011)", "about": "Part of a network of reactions for the thermal atomic layer deposition of IrSi on itself. The slab was cut from the crystal at rev-vdW-DF2's lattice (a = 5.556, b = 3.295, c = 6.265 Å), and is 7.4 Å thick, with its lowest 50% of atoms held and Si outermost. In rev-vdW-DF2 it had the lowest surface energy, by only 1 to 3%, of 38 endings of 9 low-index faces that aren't polar, each in its smallest cell, at chemical potentials midway between those of the film's equilibria with its two neighbouring solids. In rev-vdW-DF2's tests of this slab with Cl, CO and an adatom, a finer k-mesh than the energies' moved an energy of adsorption by up to 0.03 eV (1.6%), and more held layers by 0.07 eV (4.1%), where the percentages are of those energies' mean size.", "method": "Plane-wave PAW DFT in our DFT code. rev-vdW-DF2 made the structures and vibrations, from starts that learned potentials proposed, and r²SCAN+rVV10, optB88-vdW and RPBE are single points on those structures. optB88-vdW is close kin to rev-vdW-DF2, so their agreement shows little, and RPBE has no dispersion, so it binds large fragments too weakly. A star marks what is adsorbed. Each fragment is alone in its cell on a clean face, where a film that grows is crowded and rough. Energies are electronic, with no zero-point energy unless they say so. The slab is Ir48Si48, with its lowest 48 atoms held, in a cell of 1.57 nm² by 27.5 Å, with a dipole correction. Its k-mesh is 2×2 shifted for structures and 2×2 shifted for energies, which are extrapolated from a Gaussian smearing of 0.2 eV. Each energy had a search for lower electronic states. rev-vdW-DF2's also tested for a magnet, and the other methods have spin only where it found one. Wavenumbers are with the slab held still, so by the reduced mass the stretch of a bond to one of its atoms is too low, by up to about half where that atom is much the lighter. Reactants and products are each at their lowest found, and apart, from runs that aren't among those timed here. For a metal complex that any cycle doses, a whole silane, H2, O2, O3 and N2O, that is only among the forms in which it lands from the gas. Free molecules and solids were relaxed in rev-vdW-DF2 too, in cells and meshes of their own, and each method has one cutoff for them and the slab. Atoms count as bonded within 1.22 times the sum of their covalent radii plus 0.1 Å, and hollows of different stacking aren't told apart.", "search": "The learned potential PET-MAD began 18 scans and 40 guesses with the bonds half made, and refined the lowest, which it also tried at 24 other places. Another learned potential climbed from 32 copies of the lowest tops. DFT tried 2 of the lowest paths, and a lower one may exist. Moves between sites and conformers are taken to be faster than the step. One calculator jumped between all these structures, which is the likely cause of any warning on its trajectory's energy.", "known_errors": ["Against 15 barriers of small molecules on Ru, Rh, Ir and NiAl, derived from measurements (three are those of functionals that match molecular beams, one of them RPBE), the mean absolute error was 0.41 eV (46% of the mean size) in rev-vdW-DF2, 0.50 (55%) in r²SCAN+rVV10, 0.35 (39%) in optB88-vdW and 0.16 (18%) in RPBE. On average rev-vdW-DF2 put the 7 from the gas 0.56 eV (77%) too low, the 5 splittings on the surface 0.29 eV (31%) too low and the 3 recombinations 0.28 eV (22%) too high. In rev-vdW-DF2, 29 differences between them of over 0.2 eV (0.87 on average) were 58% off, and 86% had the right sign. So rev-vdW-DF2 missed our pass mark (0.2 eV and 25%, with differences under 50% off and 85% right in sign). RPBE met it. Trends between faces are barely tested. No measured case had a halogen, a precursor or a large ligand, or was on Mo or a silicide.", "A random 162 steps were searched again on PET-MAD alone, about three times as hard and from another seed. In rev-vdW-DF2 its top was over 0.1 eV lower (about 14% of a typical barrier) in 24, and that much higher in 11. Only 10 of the lower ones were converged saddles that lead to the products, and those were at most 0.5 eV lower.", "As a test of the program alone, VASP made r²SCAN+rVV10 single points on the same structures for 1099 steps of smaller fragments without spin. Its barriers differed from our DFT code's by a mean 0.004 eV (0.6% of their mean size), and by at most 0.03."], "outcome": "On the lowest proposed path DFT couldn't converge this step's saddle, so the barrier is only an estimate, which may be too high or too low. The top is no stationary point: DFT relaxed it with its reacting coordinates held where PET-MAD's path was highest, and with springs on any other bond within the adsorbate that was about to part. Its distances from the slab were held too, as a first relaxation slid away from that point or was otherwise unsound. ", "reaction_energy_eV": {"rev-vdW-DF2": -1.32, "r²SCAN+rVV10": -1.53, "optB88-vdW": -1.18, "RPBE": -0.93, "range": "0.60 eV, 48% of their mean size (0.35 eV without RPBE)", "signs": "agree"}, "in_rev-vdW-DF2": {"apart": {"SiCl3CH3*": "no bond to the slab", "CH3*": "C to 1 Si", "SiCl3*": "Si to 1 Ir; Cl to 1 Si"}, "at_the_top": {"bonds_to_the_slab_Å": {"Si5–Ir(s)": [2.57], "Cl6–Si(s)": [2.25], "Cl8–Si(s)": [2.21]}, "own_bonds_Å": {"C1–H2": 1.1, "C1–H3": 1.11, "C1–H4": 1.1, "C1–Si5": 2.14, "Si5–Cl6": 2.36, "Si5–Cl7": 2.2, "Si5–Cl8": 2.56}, "bader_charge_e": -0.81, "bader_charges_e": {"C1": -0.49, "H2": 0.05, "H3": -0.02, "H4": 0.03, "Si5": 1.69, "Cl6": -0.7, "Cl7": -0.68}, "work_function_eV": {"clean": 4.95, "with_it": 5.2}, "d_band_centre_of_the_bonded_atoms_when_clean_eV": -2.14, "largest_move_of_a_slab_atom_Å": 0.17}}, "notes": ["SiCl3CH3* is taken as it lands from the gas, with no full bond from its Si to the slab. A form with one may be much lower, and may be the one in which it lands on another face.", "In RPBE the reactant lies above the free molecule at this structure, so that method's rates here mean little."], "run_times": ["a search for a fragment's poses with the learned potential PET-MAD (104 atoms): 453 s on 16 vCPUs (AMD EPYC).", "a search for a step's saddles with the learned potential PET-MAD (104 atoms): 1,840 s on 16 vCPUs (Intel Xeon).", "rev-vdW-DF2 search for a saddle and its ends in our DFT code, with the learned potential PET-MAD choosing the steps, 3 runs (104 atoms): 1,064 to 4,537 s each on 16 vCPUs (AMD EPYC, Intel Xeon).", "rev-vdW-DF2 relaxation of a slab in our DFT code (96 atoms): 55 s on 16 vCPUs (AMD EPYC).", "rev-vdW-DF2 single point on a slab in our DFT code, with a search for lower electronic states, 3 runs (96 to 104 atoms): 26 to 464 s each on 16 vCPUs (AMD EPYC, Intel Xeon).", "r²SCAN+rVV10 single point on a slab in our DFT code, with a search for lower electronic states, 2 runs (96 to 104 atoms): 161 to 274 s each on 16 vCPUs (AMD EPYC, Intel Xeon).", "optB88-vdW single point on a slab in our DFT code, with a search for lower electronic states, 2 runs (96 to 104 atoms): 31 to 50 s each on 16 vCPUs (AMD EPYC).", "RPBE single point on a slab in our DFT code, with a search for lower electronic states, 2 runs (96 to 104 atoms): 26 to 32 s each on 16 vCPUs (AMD EPYC).", "searches for saddles and their ends with a learned potential, and not DFT (104 atoms): 25 s on one shared H100.", "rev-vdW-DF2 relaxation of a held top in our DFT code, with the learned potential PET-MAD choosing the steps (104 atoms): 141 s on 16 vCPUs (AMD EPYC).", "rev-vdW-DF2 force constants of an adsorbate by finite differences in our DFT code, 2 runs (104 atoms): 748 to 1,504 s each on 16 vCPUs (Intel Xeon)."]}